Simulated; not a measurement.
{"formula": "Fe5Ni4", "space_group": "I4/mmm", "property": "electric field gradients and quadrupole couplings", "method": {"name": "r²SCAN", "program": "our DFT code", "known_error": "In our tests on 74 crystals, none a known magnet or with a U, 83 quadrupole couplings lay typically 10% from the measured ones, but small ones can be far off, and in four salts with nearly degenerate d orbitals Fe's Mössbauer splittings were mostly 1.6 to 3 times too large."}, "notes": ["The gradients are for atoms at rest. Vzz is the tensor's principal value of largest size. A coupling is the size of eQVzz/h, for the isotope's tabulated quadrupole moment Q (Stone, IAEA, INDC(NDS)-0833, 2021). A site's number counts its element's sites in the structure's order.", "The gradient at Ni is less sure than the known error says. In our repeats of gradients over 0.3 × 10²¹ V/m² that passed our other checks, our DFT code's and VASP's sizes differed by over a quarter at 17 of 48 sites of Ni and 12 of 44 of Ir, against 4% of all others.", "The gradients are those of the magnetic state, whose order, uneven filling of the orbitals or slight distortion can give a site a gradient or an asymmetry that the structure's symmetry forbids. Where it makes a site's atoms differ, the largest is given. An NQR line leaves out the hyperfine field of that order, which would split it.", "The remaining notes are on the crystal's structure and ground state.", "r²SCAN puts the magnetic metals Cr, Fe and Co too low in energy beside many of their compounds, so one that has been made can seem unstable, most of all where that element is among its competing phases.", "r²SCAN can give a metal moments that are too large, or that the real one lacks, and can choose the wrong order."], "caution": "Some of these results are doubtful; see the notes after them.", "values": {"sites": {"Fe1": {"Vzz_1e21_V_per_m2": 4.07, "asymmetry": 0.0}, "Fe2": {"Vzz_1e21_V_per_m2": 0.7, "asymmetry": 0.09}, "Ni": {"Vzz_1e21_V_per_m2": 0.65, "asymmetry": 0.17, "Vzz_axis": "along c", "isotope": "61Ni", "quadrupole_coupling_size_MHz": 2.55, "highest_NQR_line_MHz": 1.28}}}, "structure": {"cell": {"a": 7.484, "c": 3.64}, "sites": [["Fe", "2a", 0, 0, 0], ["Fe", "8i", 0.3261, 0, 0], ["Ni", "8h", 0.3322, 0.3322, 0]], "relaxed_in": "r²SCAN", "starting_structure": "a calculated one from the Alexandria database"}, "ground_state": {"method": "r²SCAN", "program": "our DFT code", "energy_above_hull_meV_per_atom": 43, "magnetic_order": "ferromagnetic"}, "notes_on_the_results": {"notes": ["By Löwdin's projections, Ni's d orbitals hold 8.82 electrons, and dxy + dx²−y² − (dxz + dyz)/2 − dz² is +0.03, with z along the axis of Vzz. These counts move charge from anions to cations, so they compare only between sites with like neighbours, and to about 0.03 electron. A positive imbalance makes Vzz more positive, but uneven p orbitals, which aren't counted, often outweigh it.", "At Fe1 and Fe2, a coarser mesh of k-points may change the gradient by up to a quarter, or by 0.04 × 10²¹ V/m² where it is small."]}, "run_times": {"this_property": ["Our DFT code, r²SCAN single point with electric field gradients, 2 runs (9 atoms, spin-polarised): 45 s (2,187 k-points) and 68 s (3,993 k-points) on 16 vCPUs (AMD EPYC).", "Our DFT code, r²SCAN single point (9 atoms, 1,029 k-points, spin-polarised): 61 s on 4 vCPUs (AMD EPYC).", "Together these used 34 vCPU-minutes."]}}